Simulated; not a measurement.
{"formula": "ZrTi2InB", "space_group": "P4/mmm", "property": "magnetic ground state among collinear orders", "method": {"name": "r²SCAN", "program": "dft", "known_error": "On metals with no moment on V to Ni or in an f shell in our tests, it told rightly whether a magnet has a net moment or is an antiferromagnet in 4 of 7, gave moments to 7 of 18 that have no magnetic order, and made weak magnets' moments several times too large. Its competing phases and elements may have used any of our builds. Put on one zero, their energies agreed within 0.13 meV per atom in nine of ten, but about one magnetic run in fifty ended in another state."}, "notes": ["The moments are spins alone, and a site's is that within a sphere whose radius is about 0.4 of its atom's shortest bond."], "caution": "Some of these results are doubtful; see the notes after them.", "structure": {"cell": {"a": 4.368, "c": 4.601}, "sites": [["Zr", "1a", 0, 0, 0], ["Ti", "2e", 0, 0.5, 0.5], ["In", "1c", 0.5, 0.5, 0], ["B", "1b", 0, 0, 0.5]], "relaxed_in": "r²SCAN", "starting_structure": "a calculated one from the Alexandria database"}, "values": {"magnetic_order": "antiferromagnetic", "kind_of_order_is_decided_in_this_method": true, "net_moment_μB_per_formula_unit": 0.0, "site_moments_μB": {"Ti": [0.3, -0.3]}, "list_of_orders": [{"order": "the ground state's order (spins opposed in half of the Ti–Ti pairs at 3.09 Å and all at 4.59 Å)", "energy_meV_per_magnetic_atom": -14.1}, {"order": "spins opposed in none of the Ti–Ti pairs at 3.09 Å and all at 4.59 Å", "energy_meV_per_magnetic_atom": -4.5}, {"order": "parallel spins (0.1 μB on Ti)", "energy_meV_per_magnetic_atom": -1.2}, {"order": "no moments", "energy_meV_per_magnetic_atom": 0}]}, "ground_state": {"method": "r²SCAN", "program": "dft", "energy_above_hull_meV_per_atom": 73}, "notes_on_the_results": {"notes": ["By their coarse meshes of k-points, the list's energies can be several meV off.", "Spins are opposed in half of the Ti–Ti pairs at 3.09 Å and in all at 4.37 Å. The spins form alternating (111) layers, 2.6 Å apart. Only some starts reach its moments, and DFT often gives such a metal moments that the real one lacks, so this one's may not be real.", "This is the lowest state found from eight collinear starts. The list's distances and energies, per Ti, are from rougher runs with fewer k-points, on the structure relaxed from parallel spins. With the two compared states relaxed and with the full k-points, this state lies 14.3 meV per Ti below the state without moments.", "In its magnetic order, a distortion strains the crystal by up to 0.3%, which is averaged out in the structure that is given."]}}